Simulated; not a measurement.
{"what": "Modifying a surface, as before an etch: added Br, on bare Si₀.₅Ge₀.₅(100), with buckled dimers (p(2×2))", "coverage": "2 Br atoms in the cell, which is 1.6 per nm², or 1/4 for each (1×1) cell of the unreconstructed face", "series": "The coverage changes, through 2, 4, 6, 8, 10, 12 and 16 in the cell.", "method": "Plane-wave PAW DFT in our DFT code, with a smooth cutoff centred on 570 eV, a Γ-centred 3×3 mesh, a dipole correction, and Gaussian smearing of 0.02 eV, extrapolated to zero. Slabs and gases were relaxed in r²SCAN+rVV10. RPBE, rev-vdW-DF2 and HSE06 are single points on the r²SCAN+rVV10 structures and lattice, and of those only rev-vdW-DF2 has dispersion. The cell keeps the untreated lattice, so a modified layer can be strained. Energies have no zero-point, thermal or spin–orbit terms, and none is a barrier. Each slab's energy had a search for lower electronic states, spin-polarised ones included (a lighter one in HSE06). Each gas is the lowest of a few shapes, in each functional's own lowest spin, which needn't be the measured ground state.", "starting_surface": "Ge₂₈H₁₆Si₂₈, over 122.5 Å². The slab was cut from the bulk crystal, with 7 atomic layers and an H-capped back. The lowest 2 layers and their H are held. The alloy is one random arrangement, with each layer half Ge and every dimer Si–Ge, whereas Ge gathers at a real face.", "search": "Basin hopping with short anneals, on the learned potentials PET-MAD-XS and PET-MAD-S (1.6), which have no spin, tried 4,002 structures, with the added atoms on the surface, in its bonds and beneath it. The surface's own atoms could move, but none was added or lost. A structure didn't count if a molecule had come off, if two like added atoms had bonded, if one lay among the held atoms, or if it stood over 6 Å above the starting top. Nor did a plain overlayer beneath which Si and Ge had changed places, though in r²SCAN+rVV10 two such exchanges together lowered the bare face's mean reaction energies with H, F, Cl and Br by 1 to 14% (0.06 to 0.77 eV a cell). DFT calculated 8 of them and relaxed 8, with PET-MAD-S choosing the optimiser's steps. The lowest in this cell needn't be the real surface's form, nor one that it can reach.", "known_errors": "This kind's check against measurements passed for structures, and missed for energies and levels. In r²SCAN+rVV10, 25 bond lengths of adatoms on metals, Si and Ge were off by a mean 1.3% (0.03 Å), and the commonest site was right in all 30 layers, though for I on Ni(100) the lowest structure was a rebuilt one, and not the measured overlayer. It overbound H, O, Cl and I on metals by a mean 12% of the bond to the free atom (0.41 eV in 14 cases, against a mark of 8%), and by 28% in the four with a halogen. On those 14, rev-vdW-DF2 erred by 12% and RPBE by 5%. They take the lowest calculated coverage, which can be below the measured one. In r²SCAN+rVV10, eight changes of a work function, ionisation energy or electron affinity were off by a mean 38% (0.51 eV, against a mark of 25%), and 11 of 12 measured signs were right. The largest error was 87% (2.6 eV), for O on diamond, where the search found a rebuilt layer that the real surface needn't have. No binding energy was checked on a semiconductor. Against nine measured enthalpies of reactions among main-group gases, the bare electronic energies were off by a mean 2% (0.16 eV) in r²SCAN+rVV10, 8% in RPBE, 5% in rev-vdW-DF2 and 2% in HSE06. Against four of tungsten's fluorides, which also lack spin–orbit coupling, r²SCAN+rVV10 overbound by a mean 7% (0.9 eV). Removal energies haven't been checked against measurements, and aren't etch rates. They can jump by several eV between coverages, with how well the hole heals. Of about 1,600 whose remaining atoms another calculation also reached, a fifth were over 10% lower with the rest in its lowest known form. RPBE's removal energies can be far below the others'. In one test each on Si, TiN and HfO₂, relaxing the slabs in RPBE at its own volume raised them by 1, 5 and 19% (up to 0.65 eV), which closed under a fifth of that difference. A second search, twice as hard and from another seed, ended over 0.05 eV a cell above or below the first in 3 of 78 plain overlayers, and in 33 of 76 rebuilt layers. Those 33 differed by a median 3% of the mean reaction energy (0.04 eV), and four by over 10%. On the same structures and one k-point, VASP differed from our DFT code by a mean 0.7% in both 173 reaction energies (0.01 eV) and 100 removal energies (0.03 eV).", "lowest_structure_in_r²SCAN+rVV10": "The added atoms lie on the surface, and break none of its back bonds.", "reaction_energies_eV (negative is downhill)": [{"reaction": "1/2 Br₂(g) → Br(surface)", "mean_from_the_starting_surface": {"r²SCAN+rVV10": -2.21, "RPBE": -1.73, "rev-vdW-DF2": -1.99, "HSE06": -2.01}, "methods_on_its_sign": "they agree"}, {"reaction": "Br(g) → Br(surface)", "mean_from_the_starting_surface": {"r²SCAN+rVV10": -3.38, "RPBE": -2.84, "rev-vdW-DF2": -3.23, "HSE06": -3.15}, "methods_on_its_sign": "they agree"}, {"reaction": "HBr(g) → Br(surface) + 1/2 H₂(g)", "mean_from_the_starting_surface": {"r²SCAN+rVV10": -1.69, "RPBE": -1.25, "rev-vdW-DF2": -1.55, "HSE06": -1.47}, "methods_on_its_sign": "they agree"}], "taking_off_an_atom": {"about": "The energy to take one atom of the surface into the gas, alone or with ligands from within 5 Å. PET-MAD-S ranked up to 12 unlike atoms that have enough within that reach, mostly with only their own and the nearest others, and DFT relaxed what the easiest of those left behind. That had no further search, so each value is an upper bound on its reaction's energy in this cell. A lone atom was taken from a modified site. Bonds and moves are net changes, since a like atom can drop into the hole. Only these products were tried.", "from_this_surface": [{"leaves_as": "SiBr(g)", "its_unpaired_electrons_in_r²SCAN+rVV10": 1, "energy_eV": {"r²SCAN+rVV10": 5.07, "RPBE": 3.94, "rev-vdW-DF2": 4.52, "HSE06": 4.77}, "methods_on_the_sign": "they agree", "bonds_cut": {"Ge–Si": 2, "Si–Si": 1}, "its_ligands": "It had 1 of its 1 ligand already.", "atoms_tried": 5, "largest_move_of_the_rest_Å": 0.48}], "from_the_starting_surface": [{"leaves_as": "Si(g)", "its_unpaired_electrons_in_r²SCAN+rVV10": 2, "energy_eV": {"r²SCAN+rVV10": 5.72, "RPBE": 4.77, "rev-vdW-DF2": 5.21, "HSE06": 5.53}, "methods_on_the_sign": "they agree", "bonds_cut": {"Ge–Si": 3}, "atoms_tried": 8, "largest_move_of_the_rest_Å": 0.72}, {"leaves_as": "Ge(g)", "its_unpaired_electrons_in_r²SCAN+rVV10": 2, "energy_eV": {"r²SCAN+rVV10": 5.24, "RPBE": 4.19, "rev-vdW-DF2": 4.74, "HSE06": 4.98}, "methods_on_the_sign": "they agree", "bonds_cut": {"Ge–Ge": 3, "Ge–Si": 1}, "net_bonds_gained_by_the_rest": {"Ge–Si": 1}, "atoms_tried": 8, "largest_move_of_the_rest_Å": 2.6}]}, "the_modified_layer": {"about": "All in r²SCAN+rVV10, as means over each group. For the surface's own atoms, two numbers are the values before and after the modification. Bonds are judged by distance. A back bond joins two of the starting surface's atoms, other than H and terminal groups, and counts as broken once it's 25% longer or another atom has gone into it. ICOHP (more negative for a stronger covalent bond, and not a bond energy) and the bond order ICOBI come from our DFT code's own, still provisional projection, and compare only between bonds of the same elements. Bader's charges are left out where their basins are in doubt. Löwdin's depend on the projection, and show only trends.", "added_atoms": [{"atoms": "2 Br, bonded to 1 Si", "height_over_those_Å": 2.09, "Bader_charge_e": -0.7, "Löwdin_charge_e": -0.18, "Br–Si": {"length_Å": 2.253, "ICOHP_eV": -6.06, "ICOBI": 0.89}}], "lowest_and_highest_added_atom_over_the_starting_top_Å": [1.5, 1.66], "mean_distance_to_the_nearest_like_added_atom_Å": {"Br": 7.37}, "the_surface's_atoms": [{"atoms": "2 Si, bonded to 1 Br of the added atoms", "rise_Å": 0.4, "Bader_charge_e": [-0.06, 0.62], "change_of_Löwdin_charge_e": 0.06, "back_bonds_an_atom": {"before": 3.0, "kept": 3.0}, "kept_back_bonds": {"to": "Ge, Si", "length_Å": [2.379, 2.413], "ICOHP_eV": [-5.56, -5.12], "ICOBI": [0.984, 0.869]}}], "broken_back_bonds_in_the_cell": 0}, "levels_eV": {"about": "The edges are the highest filled and lowest empty levels on the mesh, from the vacuum over the top face. The whole slab's are often states of its untreated back, so the upper half's take only levels with a third or more of their weight above about the starting slab's middle, and can jump by 1 eV or more as a level crosses that share. They are a thin slab's, which may be surface states, and aren't the bulk's ionisation energy or electron affinity.", "edges": {"r²SCAN+rVV10": {"before": {"whole_slab": [-5.28, -4.82], "upper_half": [-5.28, -4.82]}, "after": {"whole_slab": [-5.54, -4.9], "upper_half": [-5.54, -4.9]}}, "HSE06": {"before": {"whole_slab": [-5.42, -4.61], "upper_half": [-5.42, -4.61]}, "after": {"whole_slab": [-5.67, -4.71], "upper_half": [-5.67, -4.71]}}}, "rise_of_the_vacuum_level_over_the_held_atoms'_potential": {"r²SCAN+rVV10": 0.34, "RPBE": 0.34, "rev-vdW-DF2": 0.35, "HSE06": 0.38}}, "other_structures": {"others_that_r²SCAN+rVV10_relaxed_to_within_0.01_to_0.2_eV_a_cell": 4, "some_with_other_sites_or_bonds (which needn't be the next lowest)": [{"r²SCAN+rVV10_energy_above_this_one_eV_a_cell": 0.02, "added_atoms": "1 Br bonded to 1 Ge; 1 Br bonded to 1 Si. Broken bonds of the surface's own: 0."}, {"r²SCAN+rVV10_energy_above_this_one_eV_a_cell": 0.66, "added_atoms": "1 Br bonded to 1 Ge and 1 Si; 1 Br bonded to 1 Si. Broken bonds of the surface's own: 1."}]}, "structure": {"about": "Relaxed in r²SCAN+rVV10, in Cartesian Å, and without its 48 deepest atoms.", "cell": [[11.067, 0.0, 0.0], [0.0, 11.067, 0.0], [0.0, 0.0, 29.0]], "added": ["Br 5.67 5.57 13.20", "Br 10.83 0.31 13.03"], "others": ["Ge 2.31 8.87 11.56", "Ge 3.07 2.31 11.52", "Ge 8.63 7.93 11.48", "Si 0.50 10.58 11.05", "Si 5.92 5.20 11.01", "Ge 7.62 3.45 10.71", "Si 10.32 6.41 10.66", "Si 4.65 0.69 10.64", "Ge 1.41 7.10 10.02", "Ge 4.09 4.03 9.99", "Si 9.74 9.55 9.97", "Ge 6.84 1.32 9.94", "Si 3.98 9.67 9.92", "Si 1.49 1.31 9.88", "Si 7.02 6.96 9.87", "Ge 9.72 4.24 9.82", "Si 5.52 8.34 8.66", "Ge 2.69 5.51 8.63", "Ge 8.38 11.00 8.62", "Si 0.09 2.73 8.56", "Si 2.75 11.06 8.41", "Ge 11.03 8.34 8.39", "Ge 5.51 2.85 8.38", "Si 8.22 5.58 8.36"]}, "beyond_DFT": {"method": "The RPA is exact exchange and the random-phase approximation's correlation on PBEsol's orbitals, in our DFT code, as single points without spin on the r²SCAN+rVV10 structures, and rSE adds renormalised single excitations. The slabs have one shifted k-point, or 2×2 where that needed a large correction, and 10 Å or more of vacuum, and the response a cutoff of 200 eV, with our DFT code's own corrections for the mesh and that cutoff. A 2×2 mesh moved three such energies by at most 2%, and six with large corrections by 1 to 22% (about 0.02 eV at most). 400 eV moved three on Si(100) by about 1%. These values haven't been checked against measurements.", "k_mesh": "1×1", "reaction": "1/2 Br₂(g) → Br(surface)", "mean_from_the_starting_surface_eV": {"RPA": -2.09, "RPA+rSE": -2.14}}, "run_times": ["r²SCAN+rVV10 relaxation of the starting surface in our DFT code, with other functionals' single points (72 atoms): 2,432 s on 16 vCPUs (Intel Xeon).", "r²SCAN+rVV10 relaxations of a gas in our DFT code, with other functionals' single points, 7 runs (1 to 2 atoms): 29 to 625 s each on 8 vCPUs (AMD EPYC).", "relaxations with the treatment undone, on the learned potential PET-MAD-S (1.6): 23 s on 16 vCPUs (AMD EPYC 9755).", "r²SCAN+rVV10 relaxations of the surfaces that products leave behind, in our DFT code, with other functionals' single points, 3 runs (71 to 72 atoms): 6,139 to 10,886 s each on 16 vCPUs (AMD EPYC, AMD EPYC 9755, Intel Xeon).", "HSE06 single points in our DFT code, from r²SCAN+rVV10's states, 2 runs (71 to 74 atoms): 1,454 to 4,249 s each on 32 vCPUs (AMD EPYC, AMD EPYC 9755).", "basin hopping on the learned potentials PET-MAD-XS and PET-MAD-S (1.6), 2 runs (74 atoms): 796 to 933 s each on 16 vCPUs (AMD EPYC).", "r²SCAN+rVV10 relaxations of a coverage's candidates in our DFT code, with other functionals' single points (74 atoms): 6,171 s on 16 vCPUs (AMD EPYC 9755).", "the RPA on PBEsol's orbitals, in our DFT code, 3 runs (2 to 74 atoms): 18 to 63 s each on one H100."]}